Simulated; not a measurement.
{"formula": "CrMn2Si6", "space_group": "C222", "property": "altermagnetism and spin splitting", "method": {"name": "r²SCAN", "program": "dft", "known_error": "Its classing of a given order agreed with a second analysis for all 137 antiferromagnets in our tests, so it is as sure as the calculated order and structure."}, "notes": ["In the calculated order, spins are parallel out to 3.13 Å, and opposed in all of the Mn–Mn pairs at 4.33 Å and in half at 4.37 Å. The real crystal's pattern can be another.", "The remaining notes are on the crystal's structure and ground state.", "r²SCAN puts the magnetic metals Cr, Fe and Co too low in energy beside many of their compounds, so one that has been made can seem unstable, most of all where that element is among its competing phases.", "r²SCAN can choose the wrong magnetic order, or give one to a crystal that really has none."], "caution": "The crystal's structure or ground state is in some doubt; see the notes after the results.", "structure": {"cell": {"a": 4.373, "b": 7.481, "c": 6.381}, "sites": [["Cr", "2a", 0, 0, 0], ["Mn", "4k", 0.25, 0.25, 0.6753], ["Si", "4g", 0, 0.3338, 0], ["Si", "8l", 0.25, 0.0843, 0.3346]], "relaxed_in": "r²SCAN", "starting_structure": "a calculated one from the Alexandria database"}, "values": {"is_altermagnet": false, "largest_spin_moment_within_a_sphere_μB": 1.47}, "ground_state": {"method": "r²SCAN", "program": "dft", "energy_above_hull_meV_per_atom": 82, "magnetic_order": "antiferromagnetic"}, "notes_on_the_results": {"notes": ["It isn't an altermagnet, since a translation takes one spin's atoms to the other's, which makes the two spins' bands the same at every k-point. None of the orders that were searched is one.", "The remaining notes are on the crystal's structure and ground state.", "Calculated moments can open a gap as narrow as this crystal's in one that is really a metal, as r²SCAN's do in TaSe₂, though a real gap may also be wider."]}}